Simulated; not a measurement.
{"material": "amorphous SiO₂/largely crystalline HfO₂ with an oxide layer of 75% Mo and 25% Gd", "family": "dipole layers between amorphous silica and largely crystalline hafnia", "design": {"dopant": "Mo", "codopant": "Gd", "share": 25}, "added_cations_1e14_per_cm2": {"Gd": 1.81, "Mo": 5.44}, "method": "Learned potentials made this structure. NEP89 quenched the two films, and PET-MAD relaxed them, and then, with every mass set to 25 u, melted the middle of the stack at 5000 K, held it at 3200 K for 4.5 ps, cooled it to 1400 K in 9 ps and then to 100 K, and relaxed it. r²SCAN in VASP at 420 eV (PAW, Γ point, dipole correction) then relaxed it for up to 12 steps, towards 0.12 eV/Å. Atoms tagged 0 stayed where the potentials put them, and those tagged 2 moved as one body. A threshold shift is the vacuum step of a blank, which is the same stack with a layer of HfO₂, less this stack's. The learned potential is poor for open 4f shells, so it melted Y in place of Gd, and only the DFT relaxation tells the two apart. There Gd is trivalent, with its 4f electrons held in the core, so their levels are left out of the gap. Our DFT code has no PAW file of Eu, Gd or Yb with 4f in the core, so VASP calculated these cells. The undoped ones are our DFT code's.", "check_against_measurements": "This method missed its check: for six elements, differences between mean shifts were 0.32 V off, where 0.25 was allowed and predicting no change gives 0.44. That supports a large change's direction, and not its size. The other quantities are unchecked. Measured with Gd alone, in other stacks: about −0.35 V from a cap of unknown dose, though +0.11 V without the gate's silicon overlayer (Caraveo-Frescas et al., Applied Physics Letters, 2012). No measured shift was compared for Mo.", "limits": "There is no silicon channel, gate metal or fixed charge, and the layer was put at the interface by hand. The potentials have no explicit long-range electrostatics. PET-MAD's energies favour large dipoles more than r²SCAN's do, so it probably exaggerates differences between layers. The slab's free faces can set its gap. The melt's height is fixed by an assumed volume for each oxide, which the added thickness mostly repeats.", "note": "This is one small glass. Its step scatters from glass to glass by 0.6 to 1.2 V, depending on the layer, so only the mean of many is a prediction. A state's shares are of its weight inside VASP's PAW spheres, and another division would give other shares.", "zero_of_the_shifts": "The blank only adds HfO₂ to HfO₂, which should shift nothing, yet its vacuum step lies 0.26 ± 0.05 V from that of the stack with no layer, for an unknown cause. So the zero of these shifts is unsure by about that much, and those from the blank were mostly more negative than the measured ones.", "threshold_shift_of_all_cells_V": {"mean": -0.372, "standard_error": 0.076, "cells": 127, "mean_from_the_stack_with_no_layer": -0.111}, "r2SCAN": {"vacuum_step_hafnia_less_silica_eV": -1.938, "slab_gap_eV": 2.517, "highest_filled_state_shares": {"O": 0.98, "Si": 0.0, "Hf": 0.0, "Mo": 0.01, "Gd": 0.0}, "lowest_empty_state_shares": {"O": 0.2, "Si": 0.0, "Hf": 0.04, "Mo": 0.74, "Gd": 0.02}, "threshold_shift_V": 0.032, "largest_force_left_eV_per_angstrom": 0.229, "dopants": {"Gd": {"effective_coordination_number": 6.16, "oxygen_bond_angstrom": 2.384, "share_of_its_oxygens_on_Si": 0.08, "share_of_its_oxygens_on_Hf": 0.38}, "Mo": {"effective_coordination_number": 3.9, "oxygen_bond_angstrom": 1.781, "share_of_its_oxygens_on_Si": 0.04, "share_of_its_oxygens_on_Hf": 0.35}}, "Si_O_Si_bridges": 47, "oxygens_on_one_Si": 2, "O_O_bonds": 0}, "structure_from_the_learned_potentials": {"cell_angstrom": [10.5, 10.5, 31.0], "elements": "O O O O O Si O Si O O O O Si O Si O Si O Si O O O O Si O Si Si Si O Si O O O Si O Si Si O Si Si O O Si O O Si O Si O O O O O O O Si Si O O O O Si O O O O O O Si O O Si O Hf O O O O Hf Hf O O Hf O O Hf O O Hf O Hf O O O O O Hf O Hf O O O O O O O Hf O O O Hf Hf Hf O O Hf O Hf Hf O O O Hf Hf Hf O O O O O O Hf Hf Hf O O Hf O O O O O O Hf O O O O O O O O O O O O Mo O O O Mo Mo O O Gd Gd Mo O Mo O O Mo O", "tags": "00010111010101100110000000010110111000000010110111001100010111111011110112222121121122112121222212112222122121122112121222111122211211121111121211111111111111111111111111111", "positions_angstrom": [[1.98, 3.914, 8.153], [7.871, 2.614, 8.271], [5.545, 5.747, 6.775], [4.563, 7.707, 10.131], [4.013, 0.08, 6.195], [10.461, 2.014, 10.413], [3.165, 5.239, 10.538], [0.432, 4.539, 11.843], [9.98, 6.447, 5.394], [8.24, 2.511, 13.036], [4.756, 4.007, 8.543], [4.993, 0.572, 11.877], [0.583, 4.335, 8.883], [6.609, 9.343, 10.46], [3.813, 8.402, 11.404], [0.914, 9.46, 9.133], [7.845, 2.907, 6.656], [0.323, 2.93, 11.701], [2.068, 10.432, 9.715], [8.814, 4.104, 6.135], [8.344, 1.584, 5.821], [6.611, 7.559, 8.452], [1.002, 4.284, 5.74], [5.262, 9.753, 6.811], [1.362, 9.98, 6.619], [8.335, 0.04, 6.343], [10.143, 5.045, 6.234], [8.29, 0.956, 13.525], [5.351, 8.254, 6.188], [5.615, 4.579, 12.433], [8.982, 1.348, 10.412], [2.798, 0.661, 8.447], [9.579, 4.937, 12.621], [6.098, 9.884, 11.913], [5.213, 1.058, 17.897], [9.176, 7.733, 6.032], [5.084, 4.227, 6.973], [10.095, 8.07, 7.329], [2.203, 3.553, 6.565], [0.196, 9.522, 7.684], [6.27, 3.27, 6.405], [4.989, 9.603, 8.398], [5.192, 2.051, 11.358], [9.394, 0.018, 7.598], [6.566, 5.748, 16.043], [4.306, 4.217, 10.04], [2.123, 1.965, 6.26], [3.005, 5.76, 12.09], [9.936, 0.573, 13.493], [6.4, 1.925, 10.286], [6.756, 10.362, 6.682], [8.835, 9.25, 5.414], [2.802, 7.361, 12.087], [5.043, 8.739, 12.441], [10.26, 2.956, 9.056], [2.582, 0.539, 6.848], [6.294, 7.138, 6.905], [2.979, 9.655, 10.787], [7.734, 7.048, 6.224], [4.331, 5.394, 12.967], [8.159, 3.783, 10.765], [8.28, 4.001, 12.394], [7.075, 4.932, 12.998], [1.695, 5.053, 12.698], [1.221, 1.051, 10.474], [10.331, 5.324, 7.836], [3.922, 2.725, 10.603], [0.572, 5.093, 10.311], [7.861, 2.44, 9.874], [5.632, 4.762, 10.813], [3.7, 4.014, 6.157], [5.726, 8.54, 9.375], [3.925, 5.61, 15.904], [1.777, 7.336, 24.079], [5.275, 0.653, 25.606], [0.027, 0.966, 23.78], [5.274, 3.46, 25.544], [8.956, 10.339, 18.463], [8.778, 2.086, 24.074], [5.236, 1.341, 19.865], [2.029, 6.251, 18.026], [1.775, 0.653, 25.602], [3.534, 3.751, 21.433], [8.694, 2.319, 21.908], [5.278, 8.713, 25.552], [5.278, 7.337, 24.083], [6.707, 0.004, 20.362], [1.719, 10.082, 21.866], [3.528, 10.001, 25.178], [1.789, 7.517, 21.943], [0.028, 10.003, 25.176], [5.1, 6.739, 18.185], [3.526, 0.967, 23.786], [8.777, 5.9, 25.604], [5.272, 5.899, 25.606], [7.031, 8.745, 23.601], [1.911, 0.965, 20.36], [0.026, 6.219, 23.784], [8.598, 1.188, 20.143], [5.278, 7.892, 21.871], [1.775, 5.899, 25.6], [3.526, 6.22, 23.784], [1.773, 3.46, 25.539], [7.026, 6.221, 23.791], [1.309, 3.14, 17.46], [3.52, 3.489, 23.589], [0.024, 4.749, 25.168], [3.41, 7.656, 19.983], [0.026, 8.74, 23.598], [8.828, 4.844, 21.579], [10.48, 3.601, 21.454], [3.523, 4.75, 25.17], [5.275, 2.085, 24.077], [0.622, 9.829, 19.744], [3.624, 5.153, 19.99], [7.028, 10.003, 25.182], [5.214, 2.382, 21.825], [1.775, 2.085, 24.07], [7.21, 8.935, 21.499], [1.78, 8.711, 25.548], [8.775, 3.461, 25.543], [0.022, 3.491, 23.586], [1.871, 6.302, 20.04], [5.292, 6.389, 20.21], [0.08, 8.785, 21.469], [4.527, 3.062, 15.393], [7.025, 3.494, 23.591], [7.027, 0.97, 23.792], [8.778, 8.712, 25.556], [1.615, 4.796, 21.427], [8.979, 10.084, 21.398], [7.025, 4.75, 25.175], [6.973, 3.81, 21.454], [3.387, 8.862, 21.546], [8.79, 7.583, 21.935], [8.781, 0.654, 25.604], [8.673, 6.317, 20.079], [1.853, 2.333, 21.949], [7.006, 2.462, 19.901], [7.072, 7.65, 20.041], [2.23, 1.14, 15.051], [3.535, 8.743, 23.596], [0.481, 8.661, 17.179], [8.778, 7.339, 24.084], [6.953, 3.023, 16.51], [5.468, 2.974, 12.66], [6.932, 5.157, 19.893], [0.259, 3.021, 14.706], [10.23, 4.693, 19.468], [5.282, 4.963, 21.803], [3.378, 2.396, 19.8], [8.952, 2.327, 18.16], [6.98, 8.815, 16.806], [10.302, 0.765, 16.384], [8.782, 7.38, 15.34], [3.383, 8.301, 16.488], [3.583, 6.763, 17.171], [4.744, 3.821, 17.868], [3.844, 10.467, 20.476], [0.074, 1.995, 20.145], [0.514, 1.369, 14.814], [5.592, 4.093, 16.357], [7.779, 0.798, 15.011], [1.866, 0.607, 18.133], [3.313, 2.1, 17.105], [7.295, 0.705, 16.984], [10.165, 3.645, 17.907], [0.027, 7.274, 20.076], [0.256, 10.135, 17.917], [8.559, 6.702, 18.055], [7.435, 10.389, 12.64], [7.659, 7.188, 16.573], [9.58, 4.588, 16.656]]}, "structure_after_r2SCAN": {"cell_angstrom": [10.5, 10.5, 31.0], "elements": "O O O O O Si O Si O O O O Si O Si O Si O Si O O O O Si O Si Si Si O Si O O O Si O Si Si O Si Si O O Si O O Si O Si O O O O O O O Si Si O O O O Si O O O O O O Si O O Si O Hf O O O O Hf Hf O O Hf O O Hf O O Hf O Hf O O O O O Hf O Hf O O O O O O O Hf O O O Hf Hf Hf O O Hf O Hf Hf O O O Hf Hf Hf O O O O O O Hf Hf Hf O O Hf O O O O O O Hf O O O O O O O O O O O O Mo O O O Mo Mo O O Gd Gd Mo O Mo O O Mo O", "tags": "00010111010101100110000000010110111000000010110111001100010111111011110112222121121122112121222212112222122121122112121222111122211211121111121211111111111111111111111111111", "positions_angstrom": [[1.98, 3.914, 8.153], [7.871, 2.614, 8.271], [5.545, 5.747, 6.775], [4.565, 7.716, 10.149], [4.013, 0.08, 6.195], [10.41, 2.013, 10.414], [3.087, 5.232, 10.518], [0.335, 4.539, 11.842], [9.98, 6.447, 5.394], [8.035, 2.579, 13.077], [4.756, 4.007, 8.543], [4.909, 0.586, 11.89], [0.583, 4.335, 8.883], [6.567, 9.363, 10.555], [3.764, 8.403, 11.398], [0.914, 9.46, 9.133], [7.845, 2.907, 6.656], [0.213, 2.928, 11.724], [2.048, 10.453, 9.718], [8.814, 4.104, 6.135], [8.344, 1.584, 5.821], [6.611, 7.559, 8.452], [1.002, 4.284, 5.74], [5.262, 9.753, 6.811], [1.362, 9.98, 6.619], [8.335, 0.04, 6.343], [10.143, 5.045, 6.234], [7.906, 1.136, 13.824], [5.351, 8.254, 6.188], [5.5, 4.596, 12.452], [8.925, 1.359, 10.405], [2.798, 0.661, 8.447], [9.482, 4.96, 12.612], [6.009, 9.898, 12.006], [4.694, 1.613, 18.511], [9.176, 7.733, 6.032], [5.084, 4.227, 6.973], [10.095, 8.07, 7.329], [2.203, 3.553, 6.565], [0.196, 9.522, 7.684], [6.27, 3.27, 6.405], [4.989, 9.603, 8.398], [5.106, 2.062, 11.367], [9.394, 0.018, 7.598], [6.011, 6.311, 16.64], [4.233, 4.21, 10.019], [2.123, 1.965, 6.26], [2.905, 5.764, 12.067], [9.542, 0.756, 14.092], [6.338, 1.947, 10.315], [6.756, 10.362, 6.682], [8.835, 9.25, 5.414], [2.716, 7.363, 12.03], [4.945, 8.745, 12.494], [10.26, 2.956, 9.056], [2.582, 0.539, 6.848], [6.294, 7.138, 6.905], [2.961, 9.668, 10.778], [7.734, 7.048, 6.224], [4.219, 5.424, 12.98], [8.084, 3.797, 10.769], [8.161, 4.05, 12.393], [6.958, 4.99, 12.987], [1.605, 5.052, 12.69], [1.179, 1.06, 10.477], [10.331, 5.324, 7.836], [3.85, 2.716, 10.575], [0.511, 5.089, 10.315], [7.801, 2.448, 9.879], [5.532, 4.757, 10.834], [3.7, 4.014, 6.157], [5.739, 8.555, 9.401], [3.38, 6.331, 16.504], [1.2, 7.847, 24.688], [4.697, 1.164, 26.215], [-0.551, 1.477, 24.389], [4.696, 3.971, 26.153], [8.37, 10.817, 19.167], [8.2, 2.597, 24.682], [4.661, 1.861, 20.468], [1.502, 6.803, 18.686], [1.197, 1.164, 26.21], [2.948, 4.255, 22.05], [8.108, 2.825, 22.535], [4.701, 9.224, 26.161], [4.701, 7.848, 24.692], [6.102, 0.55, 21.076], [1.14, 10.601, 22.501], [2.95, 10.513, 25.787], [1.237, 8.043, 22.562], [-0.549, 10.515, 25.785], [4.577, 7.281, 18.856], [2.949, 1.478, 24.395], [8.2, 6.412, 26.212], [4.695, 6.41, 26.215], [6.454, 9.256, 24.21], [1.323, 1.48, 20.993], [-0.551, 6.73, 24.393], [7.971, 1.699, 20.774], [4.702, 8.414, 22.509], [1.198, 6.411, 26.208], [2.949, 6.731, 24.392], [1.196, 3.971, 26.148], [6.449, 6.732, 24.4], [0.638, 3.66, 18.09], [2.943, 4.001, 24.198], [-0.553, 5.26, 25.777], [2.858, 8.2, 20.619], [-0.551, 9.251, 24.207], [8.243, 5.359, 22.238], [9.868, 4.11, 22.07], [2.946, 5.261, 25.779], [4.698, 2.597, 24.686], [0.091, 10.292, 20.398], [3.06, 5.691, 20.653], [6.451, 10.514, 25.791], [4.615, 2.898, 22.452], [1.198, 2.596, 24.679], [6.643, 9.451, 22.128], [1.203, 9.222, 26.156], [8.198, 3.973, 26.151], [-0.556, 4.002, 24.194], [1.331, 6.85, 20.689], [4.732, 6.911, 20.868], [-0.497, 9.285, 22.098], [3.819, 3.73, 15.908], [6.448, 4.005, 24.2], [6.45, 1.482, 24.401], [8.201, 9.223, 26.164], [1.002, 5.285, 21.979], [8.408, 10.571, 21.97], [6.448, 5.262, 25.784], [6.384, 4.328, 22.099], [2.817, 9.41, 22.168], [8.214, 8.098, 22.57], [8.204, 1.165, 26.212], [8.088, 6.825, 20.717], [1.28, 2.845, 22.559], [6.401, 2.998, 20.558], [6.502, 8.17, 20.69], [1.596, 1.626, 15.784], [2.958, 9.255, 24.205], [-0.156, 9.145, 17.848], [8.201, 7.85, 24.693], [6.293, 3.545, 16.928], [5.318, 2.993, 12.689], [6.357, 5.684, 20.564], [-0.509, 3.349, 15.255], [9.487, 5.132, 20.078], [4.698, 5.472, 22.437], [2.81, 2.924, 20.402], [8.269, 2.76, 18.752], [6.57, 9.358, 17.313], [9.556, 1.181, 17.008], [8.353, 7.782, 15.965], [2.851, 8.984, 17.299], [3.05, 7.391, 17.858], [4.177, 4.389, 18.406], [3.242, 11.01, 21.089], [-0.538, 2.497, 20.769], [-0.122, 1.721, 15.45], [4.959, 4.681, 16.861], [7.223, 1.22, 15.267], [1.218, 1.167, 18.78], [2.714, 2.65, 17.734], [6.813, 1.253, 17.358], [9.475, 4.115, 18.514], [-0.543, 7.737, 20.74], [-0.36, 10.629, 18.594], [7.984, 7.205, 18.7], [7.234, 10.444, 12.917], [7.178, 7.689, 17.162], [8.882, 5.042, 17.25]]}, "run_times": ["melt and quench of 2 cells with the learned potential PET-MAD, 64 runs (173 atoms): 2,677 to 6,083 s each on 4 vCPUs (AMD EPYC, Intel Xeon).", "r²SCAN relaxation in VASP, 128 runs (173 atoms): 1,698 to 10,120 s each on 16 vCPUs (AMD EPYC, Intel Xeon).", "HSE06 single point in VASP, 4 runs (173 atoms): 1,449 to 2,208 s each on 16 vCPUs (AMD EPYC, Intel Xeon)."]}